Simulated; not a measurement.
{"series": "Core levels of the products of the adsorption of compounds of S on bare Rh(111)", "what_changes": "the ligands", "about": "These values are gathered from the members' own records, and the series may have further members that aren't given here. A pair of members is compared in the methods that have both. The methods disagree on it if two put it in opposite orders, each by more than any stated margin, and it's otherwise too close to tell if one is within that margin. Signs are counted likewise. A percentage is null where the mean size is within the margin. Agreement between methods doesn't show that they're right.", "quantities": [{"quantity": "shift of the named atom's line from the free molecule's, in eV", "methods_and_checks": ["Plane-wave PAW DFT in VASP 6.6.1, as the difference of total energies with and without a core hole, corrected on a surface for the hole's periodic images. Each functional takes the same structure, which r²SCAN+rVV10 in our DFT code relaxed, mostly from a learned potential's proposal. Each element's binding energies are tied to one measured line, so the functionals' agreement on their size shows little, and it's their changes between members that test them. The runs have a frozen core, and on our test molecules r²SCAN's 2p shifts of Al, Si, P and S were on average 6 to 7% larger than all-electron PySCF's, by up to 0.6 eV, and some metals' were off by as large a share or more. A small shift whose initial- and final-state parts nearly cancel can be off by a larger one. A member with unlike atoms of an element gives the sort that its note names. Unless the quantity names an element, that atom can be of another element from one member to the next, as the one that binds comes first. Outside metals each face has its own zero, its vacuum level, so a change of binding energy between faces includes that of their potentials, and spectra wouldn't show it as it stands. Members can differ in their site and coverage, and their own records have the known errors."], "members": [{"member": "SOCl2", "note": "2p3/2 of Cl, bonded to 3 Rh of the surface; counted from free SOCl2's Cl bonded to S", "r²SCAN": -2.73, "RPBE": -2.71, "PBEsol": -2.44}, {"member": "SF6", "note": "2p3/2 of S in F3S, bonded to 3 F, and to Rh of the surface; counted from free SF6's S bonded to 6 F; its sort is unchecked against measurements", "r²SCAN": -7.33, "RPBE": -7.19, "PBEsol": -6.93}], "agreement": {"margin": 0.1, "all methods": {"on_each_member's_sign": {"agree": 2, "disagree": 0}, "on_each_pair's_order": {"agree": 1, "disagree": 0}}, "RPBE against r²SCAN": {"on_each_member's_sign": {"agree": 2, "disagree": 0}, "on_each_pair's_order": {"agree": 1, "disagree": 0}, "mean_difference": 0.08, "mean_absolute_difference_as_percent_of_the_mean_size": 1.6, "mean_absolute_difference_in_changes_between_members_as_percent_of_their_mean_size": 2.6}, "PBEsol against r²SCAN": {"on_each_member's_sign": {"agree": 2, "disagree": 0}, "on_each_pair's_order": {"agree": 1, "disagree": 0}, "mean_difference": 0.345, "mean_absolute_difference_as_percent_of_the_mean_size": 6.9, "mean_absolute_difference_in_changes_between_members_as_percent_of_their_mean_size": 2.4}}}, {"quantity": "S 2p3/2 binding energy from the Fermi level, in eV", "methods_and_checks": ["Plane-wave PAW DFT in VASP 6.6.1, as the difference of total energies with and without a core hole, corrected on a surface for the hole's periodic images. Each functional takes the same structure, which r²SCAN+rVV10 in our DFT code relaxed, mostly from a learned potential's proposal. Each element's binding energies are tied to one measured line, so the functionals' agreement on their size shows little, and it's their changes between members that test them. The runs have a frozen core, and on our test molecules r²SCAN's 2p shifts of Al, Si, P and S were on average 6 to 7% larger than all-electron PySCF's, by up to 0.6 eV, and some metals' were off by as large a share or more. A small shift whose initial- and final-state parts nearly cancel can be off by a larger one. A member with unlike atoms of an element gives the sort that its note names. Unless the quantity names an element, that atom can be of another element from one member to the next, as the one that binds comes first. Outside metals each face has its own zero, its vacuum level, so a change of binding energy between faces includes that of their potentials, and spectra wouldn't show it as it stands. Members can differ in their site and coverage, and their own records have the known errors."], "members": [{"member": "SOCl2", "note": "2p3/2 of S in OS, bonded to O, and to 3 Rh of the surface", "r²SCAN": 163.92, "RPBE": 163.93, "PBEsol": 163.98}, {"member": "SF6", "note": "2p3/2 of S in F3S, bonded to 3 F, and to Rh of the surface; its sort is unchecked against measurements", "r²SCAN": 167.62, "RPBE": 167.4, "PBEsol": 167.35}], "agreement": {"margin": 0.1, "all methods": {"on_each_member's_sign": {"agree": 2, "disagree": 0}, "on_each_pair's_order": {"agree": 1, "disagree": 0}}, "RPBE against r²SCAN": {"on_each_member's_sign": {"agree": 2, "disagree": 0}, "on_each_pair's_order": {"agree": 1, "disagree": 0}, "mean_difference": -0.105, "mean_absolute_difference_as_percent_of_the_mean_size": 0.1, "mean_absolute_difference_in_changes_between_members_as_percent_of_their_mean_size": 6.2}, "PBEsol against r²SCAN": {"on_each_member's_sign": {"agree": 2, "disagree": 0}, "on_each_pair's_order": {"agree": 1, "disagree": 0}, "mean_difference": -0.105, "mean_absolute_difference_as_percent_of_the_mean_size": 0.1, "mean_absolute_difference_in_changes_between_members_as_percent_of_their_mean_size": 8.9}}}, {"quantity": "shift from the substrate's own line, of a surface atom that the species has changed, in eV", "methods_and_checks": ["Plane-wave PAW DFT in VASP 6.6.1, as the difference of total energies with and without a core hole, corrected on a surface for the hole's periodic images. Each functional takes the same structure, which r²SCAN+rVV10 in our DFT code relaxed, mostly from a learned potential's proposal. Each element's binding energies are tied to one measured line, so the functionals' agreement on their size shows little, and it's their changes between members that test them. The runs have a frozen core, and on our test molecules r²SCAN's 2p shifts of Al, Si, P and S were on average 6 to 7% larger than all-electron PySCF's, by up to 0.6 eV, and some metals' were off by as large a share or more. A small shift whose initial- and final-state parts nearly cancel can be off by a larger one. A member with unlike atoms of an element gives the sort that its note names. Unless the quantity names an element, that atom can be of another element from one member to the next, as the one that binds comes first. Outside metals each face has its own zero, its vacuum level, so a change of binding energy between faces includes that of their potentials, and spectra wouldn't show it as it stands. Members can differ in their site and coverage, and their own records have the known errors."], "members": [{"member": "SOCl2", "note": "3d5/2 of surface Rh bonded to 9 Rh, and to S of the species", "r²SCAN": -0.19, "RPBE": -0.21, "PBEsol": -0.22}, {"member": "SF6", "note": "3d5/2 of surface Rh bonded to 9 Rh, and to F of the species; its sort is unchecked against measurements", "r²SCAN": -0.37, "RPBE": -0.38, "PBEsol": -0.36}], "agreement": {"margin": 0.1, "all methods": {"on_each_member's_sign": {"agree": 2, "disagree": 0}, "on_each_pair's_order": {"agree": 1, "disagree": 0}}, "RPBE against r²SCAN": {"on_each_member's_sign": {"agree": 2, "disagree": 0}, "on_each_pair's_order": {"agree": 1, "disagree": 0}, "mean_difference": -0.015, "mean_absolute_difference_as_percent_of_the_mean_size": 5.4, "mean_absolute_difference_in_changes_between_members_as_percent_of_their_mean_size": 5.6}, "PBEsol against r²SCAN": {"on_each_member's_sign": {"agree": 2, "disagree": 0}, "on_each_pair's_order": {"agree": 1, "disagree": 0}, "mean_difference": -0.01, "mean_absolute_difference_as_percent_of_the_mean_size": 7.1, "mean_absolute_difference_in_changes_between_members_as_percent_of_their_mean_size": 22.2}}}]}